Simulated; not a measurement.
{"title": "HF breaking the Ge–Ge dimer bond of (*Ge)₂(*GeH)Ge(CH₃), on Ge(100)-(2×1), with one H on each dimer atom", "sort": "cleavage of a dimer bond", "process": "chemical etching, by neutral molecules or atoms in a vacuum, with no ions, light or solvent", "equation": "(*Ge)₂(*GeH)Ge(CH₃) + HF(g) → (*Ge)₂GeF(CH₃) + *GeH₂", "notation": "A star marks an atom that is bound to the rest of the solid, a dot a dangling bond, and (g) one molecule or atom in the gas.", "surface": "Ge(100)-(2×1), with one H on each dimer atom. On the reacting Ge atom, CH₃ took the place of H.", "molecules": ["HF, hydrogen fluoride"], "series": [{"series": "A molecule breaks one of a surface atom's bonds (the proton's relay: none; the surface: Ge(100)-(2×1), with one H on each dimer atom; the site: 1; the bond: to *GeH (a dimer bond); the atom's end groups: (CH₃); the atom's bonds to the solid: 3)", "what_changes": "the etchant", "here": "HF"}, {"series": "A molecule breaks one of a surface atom's bonds (the etchant: HF; the proton's relay: none; the surface: Ge(100)-(2×1), with one H on each dimer atom; the site: 1; the bond: to *GeH (a dimer bond); the atom's bonds to the solid: 3)", "what_changes": "the atom's end groups", "here": "(CH₃)"}, {"series": "A molecule breaks one of a surface atom's bonds (the etchant: HF; the proton's relay: none; the atom's end groups: (CH₃); the atom's bonds to the solid: 3; the kind of bond: one to the solid)", "what_changes": "the surface and its site", "here": "Ge(100)-(2×1), with one H on each dimer atom; site 1; (*Ge)₂(*GeH)Ge(CH₃); bond to *GeH (a dimer bond)"}], "method": {"slab": "The slab was cut from the bulk crystal, with 7 atomic layers and an H-capped back. The lowest 2 layers and their H are held. For this record DFT relaxed all but the 32 held atoms of the slab's 83 (Ge₅₆CH₂₆), in a periodic cell of 11.31 by 11.31 Å at 90° (1.28 nm²) that is 25 Å high. The cell's sides and the held atoms' places were set beforehand, with our DFT code, another plane-wave PAW code.", "dft": "Plane-wave PAW DFT in VASP 6.6.1, with a cutoff of 500 eV, a 2×2 mesh of k-points shifted from Γ by 0.5 and 0.5 of a step, Gaussian smearing of 0.01 eV and a dipole correction. Each gas is one molecule in a box, at the same cutoff. The PAW datasets are VASP's C_GW_new, F_GW_new, Ge_GW, Ge_d and H_GW, whose projectors are applied in real space on slabs. Of an element's two, the one with the d shell as valence is for its atoms in the bonds that the search named, those that leave, those bound to N, O or F before the step, and a gas's. Structures were converged on r²SCAN+rVV10's own forces, to 0.045 eV/Å unless a doubt says otherwise, by our optimiser, in which a learned potential only chooses the next point. A few later relaxations took BFGS steps instead. Each energy is then a single point from a fresh start, with its total moment held at a whole number. Where a closed shell on a slab had orbitals that polarise easily, or a narrow gap, a start with opposed moments was tried too, and a triplet if that won, if the gap was narrow or, in r²SCAN+rVV10, if one atom had filled and empty levels close together. A molecule with a small gap was tried at other total moments. Other methods began from r²SCAN+rVV10's moments, and on a slab kept an open shell's total. The lowest state is given, and that search can miss a lower one. The values in HSE06-D3(BJ), rev-vdW-DF2 and RPBE are such single points on r²SCAN+rVV10's structures, and not those methods' own minima or saddles. RPBE has no dispersion term, so can put a state that dispersion binds, as it does a large adsorbed molecule, far too high. Short launches in RPBE start each run, seed its spins, and print the charges of r²SCAN+rVV10's orbitals, which they then hold still. Their energies and forces, of which VASP can warn, aren't used. HSE06's exact exchange is on VASP's coarser grid (PRECFOCK = Fast), which by an estimate puts about 1% of such cases off by 0.02 to 0.05 eV, or over 10% of a small value.", "search": "Paths were searched with the potential PET-MAD (PET-MAD-S 1.6, learned from r²SCAN without spin), with D3(BJ) added. From 1 choice of reacting atoms it relaxed 98 poses with the bonds half made, tried to climb from 4 of them to saddles, and drove the bonds from 10 other starts, and found 14 paths, repeats included. 2 of the lowest paths were then tried in DFT. The record gives one that runs downhill from the gas if there is one, and otherwise the lowest, preferring those without side reactions. Each saddle has a negative curvature in DFT, and was followed down on both sides. A lower path, or another reaction altogether, may exist. Any barrier between the gas and the path's start wasn't searched for in DFT. Beside those counts, a second search from 25 new starts, with another learned potential, offered DFT one further path. The path that is given came from it. The lowest product was also sought by a second search, from new starts.", "clusters": "A value “on a cluster” is the slab's in HSE06-D3(BJ), plus the named method's less HSE06-D3(BJ)'s on CH17FGe9, which is cut from each structure around the reacting atoms, with H on its 12 cut bonds. A gas is its own cluster. Those runs are PySCF's, all-electron and scalar-relativistic (X2C), with density fitting and no counterpoise correction. The functionals are in x2c-TZVPPall with added diffuse functions, and the VV10 and rVV10 terms are evaluated on densities that were converged without them. Whatever the cluster leaves out, such as most of a molecule's binding by dispersion, stays the hybrid's. As a test of the cut, the change from r²SCAN+rVV10 to HSE06-D3(BJ) in the barrier differs by 0.01 eV between cluster and slab, or 1% of that value. In six steps of deposition, ωB97M-V's values on a cluster lay a mean 0.07 eV (6%) from its values on the whole slab in our DFT code, mostly binding more, and 0.19 eV (25%) for one adsorption.", "zero_point_terms": "They are harmonic, from the vibrations of 13 atoms at and around the reacting bonds, with all the others held. DFT's are from central differences of 0.03 Å, which soften the turning of an X–H, so that a free H₂'s or HF's reads up to about 200i cm⁻¹. "}, "known_errors": ["Where 17 saddles from the same search were set against experiments, mostly for small molecules on silicon and metals, r²SCAN+rVV10's energy from the gas was off by 0.38 eV on average (70% of their mean size), and too low in 16. Against seven measured activation energies of eliminations from silanes, halodisilanes and germanes in the gas, r²SCAN+rVV10 with zero-point terms was off by 0.18 eV on average (8%), and missed our mark on the changes between like reactions (0.28 eV off, or about 100% of their mean size). On those molecules ωB97M-V (7%) and CCSD(T) (5%) met our marks. The highest step of one atom's removal didn't predict the measured activation energies of eight whole etches of Si and SiO₂, and missed our mark. Three of those, all by halogens or their atoms, had a stage for which no path to a stable product was found, and the other five were off by 0.8 eV on average (about 80%). These checks, and any counts of repeated searches, are from calculations in our DFT code, another code. The quickest 26 of 28 steps that were searched afresh in both codes had the same sort of outcome, though in one a search found only a part of the path. Their r²SCAN+rVV10 barriers and other energies differed by a mean 0.018 eV (under 2%), and by at most 0.05 eV but for two reaction energies (0.13 and 0.28 eV), whose searches probably found different products. The other 2 weren't compared.", "In a random 44 steps with a whole barrier, a harder search from another seed moved that by a mean 0.04 eV (3%), and lowered no highest saddle by over 0.05 eV, but in two it found only a barrier 0.3 or 0.5 eV (5 or 48%) higher. Of eight with a partial or stray path, it lowered one by 1.05 eV (75% of those barriers' mean). Of 11 with no barrier, it gave a saddle in one. ", "Energies are electronic ones, extrapolated to no smearing, with no zero-point, thermal or entropy terms and no spin–orbit coupling. They hold for this slab and coverage, and the slab's size wasn't varied for this case."], "reacting_bonds": {"mechanism_searched": "The reacting Ge atom gains F, and the Ge atom from which it parts gains H.", "site_and_mechanism": "directly", "bonds_to_form": ["Ge49–F84", "Ge52–H85"], "bonds_to_break": ["F84–H85", "Ge49–Ge52"]}, "outcome": "One saddle was found on the path.", "values": [{"quantity": "barrier", "definition": "The energy of the saddle less that of the path's start.", "eV": {"r²SCAN+rVV10": 1.37, "HSE06-D3(BJ)": 1.48, "rev-vdW-DF2": 1.23, "RPBE": 1.43, "ωB97M-V on a cluster": 1.5}, "agreement": "The slab's 3 methods with dispersion span 0.25 eV, or 18% of r²SCAN+rVV10's value.", "zero_point_term_to_add_eV": {"r²SCAN+rVV10": -0.06}}, {"quantity": "saddle's energy from the gas", "definition": "The energy of the saddle less that of the reactants apart. It's negative where the saddle lies below the gas's level.", "eV": {"r²SCAN+rVV10": 1.16, "HSE06-D3(BJ)": 1.31, "rev-vdW-DF2": 1.04, "RPBE": 1.43, "ωB97M-V on a cluster": 1.34}, "agreement": "The slab's 3 methods with dispersion agree on the sign, and span 0.27 eV, or 23% of r²SCAN+rVV10's value. RPBE, without dispersion, has the same sign as r²SCAN+rVV10.", "zero_point_term_to_add_eV": {"r²SCAN+rVV10": -0.01}}, {"quantity": "reverse barrier", "definition": "The energy of the saddle less that of the path's end.", "eV": {"r²SCAN+rVV10": 1.56, "HSE06-D3(BJ)": 1.56, "rev-vdW-DF2": 1.34, "RPBE": 1.32, "ωB97M-V on a cluster": 1.78}, "agreement": "The slab's 3 methods with dispersion span 0.22 eV, or 14% of r²SCAN+rVV10's value.", "zero_point_term_to_add_eV": {"r²SCAN+rVV10": -0.02}}, {"quantity": "adsorption energy", "definition": "The energy of the path's start less that of the reactants apart. It's negative where the gas binds, before it reacts. Only places near the reacting sites were searched.", "eV": {"r²SCAN+rVV10": -0.21, "HSE06-D3(BJ)": -0.17, "rev-vdW-DF2": -0.19, "RPBE": -0.01, "ωB97M-V on a cluster": -0.15}, "agreement": "The slab's 3 methods with dispersion agree on the sign, and span 0.04 eV, or 19% of r²SCAN+rVV10's value.", "zero_point_term_to_add_eV": {"r²SCAN+rVV10": 0.04}}, {"quantity": "reaction energy", "definition": "The energy of the path's end less that of the reactants apart. It's negative where the step releases energy. The product is the minimum in which this path ends, and may not be the lowest.", "eV": {"r²SCAN+rVV10": -0.4, "HSE06-D3(BJ)": -0.25, "rev-vdW-DF2": -0.31, "RPBE": 0.11, "ωB97M-V on a cluster": -0.43}, "agreement": "The slab's 3 methods with dispersion agree on the sign, and span 0.15 eV, or 38% of r²SCAN+rVV10's value. RPBE, without dispersion, has the opposite sign to r²SCAN+rVV10.", "zero_point_term_to_add_eV": {"r²SCAN+rVV10": 0.01}}, {"quantity": "reaction energy to the lowest product found", "definition": "The same equation's energy, to the lowest product found, which was built from another form of it by exchanging the places of unlike groups on one or two atoms, and relaxed by DFT. No path to that product was calculated. This case's series take this value. Its route or site: directly. In it Ge49 is bonded to F84, C80, Ge41 and Ge42; Ge52 is bonded to H75, H85, Ge45 and Ge44; F84 is bonded to Ge49; H85 is bonded to Ge52.", "eV": {"r²SCAN+rVV10": -0.49, "HSE06-D3(BJ)": -0.31, "rev-vdW-DF2": -0.38, "RPBE": 0.03}, "agreement": "The slab's 3 methods with dispersion agree on the sign, and span 0.18 eV, or 37% of r²SCAN+rVV10's value."}], "rate_constants": {"about": "log₁₀ of rates in s⁻¹ over one saddle at one site, by harmonic transition-state theory. Each takes its method's energies, and r²SCAN+rVV10's quantum vibrations of the atoms that the zero-point terms cover, with those under 50 cm⁻¹ raised to that. The spread is that of the methods with dispersion. It isn't the whole error, since tunnelling, other paths, anharmonic motion and the other atoms' entropy are left out. None is given where a barrier is too low for the theory, or from a molecule that the method binds by under 3kT. They haven't been checked against measurements, and aren't rates of growth or etching.", "tables": [{"of": "From the gas over the saddle. It's for a free site and an ideal gas at 1 Torr, and holds while adsorbed molecules mostly desorb again. None is given where they would mostly fill the site.", "rates": [{"celsius": 25, "log10_per_second": {"r²SCAN+rVV10": -16.1, "HSE06-D3(BJ)": -18.5, "rev-vdW-DF2": -14.0, "RPBE": -20.6, "ωB97M-V on a cluster": -19.2}, "spread_in_decades": 5.2}, {"celsius": 250, "log10_per_second": {"r²SCAN+rVV10": -7.8, "HSE06-D3(BJ)": -9.3, "rev-vdW-DF2": -6.7, "RPBE": -10.4, "ωB97M-V on a cluster": -9.6}, "spread_in_decades": 2.9}, {"celsius": 600, "log10_per_second": {"r²SCAN+rVV10": -3.4, "HSE06-D3(BJ)": -4.2, "rev-vdW-DF2": -2.7, "RPBE": -4.9, "ωB97M-V on a cluster": -4.5}, "spread_in_decades": 1.8}]}, {"of": "From the path's start over the saddle. The molecule can desorb instead, so this doesn't rank gases by how readily they react.", "rates": [{"celsius": 25, "log10_per_second": {"r²SCAN+rVV10": -10.3, "HSE06-D3(BJ)": -12.0, "rev-vdW-DF2": -7.8, "RPBE": null, "ωB97M-V on a cluster": -12.4}, "spread_in_decades": 4.6}, {"celsius": 250, "log10_per_second": {"r²SCAN+rVV10": -0.8, "HSE06-D3(BJ)": null, "rev-vdW-DF2": 0.6, "RPBE": null, "ωB97M-V on a cluster": null}}]}, {"of": "Backwards from the path's end over the saddle.", "rates": [{"celsius": 25, "log10_per_second": {"r²SCAN+rVV10": -13.5, "HSE06-D3(BJ)": -13.4, "rev-vdW-DF2": -9.8, "RPBE": -9.4, "ωB97M-V on a cluster": -17.1}, "spread_in_decades": 7.3}, {"celsius": 250, "log10_per_second": {"r²SCAN+rVV10": -2.2, "HSE06-D3(BJ)": -2.1, "rev-vdW-DF2": -0.1, "RPBE": 0.2, "ωB97M-V on a cluster": -4.2}, "spread_in_decades": 4.1}, {"celsius": 600, "log10_per_second": {"r²SCAN+rVV10": 3.8, "HSE06-D3(BJ)": 3.9, "rev-vdW-DF2": 5.1, "RPBE": 5.2, "ωB97M-V on a cluster": 2.6}, "spread_in_decades": 2.5}]}]}, "states": {"about": "All of these are r²SCAN+rVV10's, unless a key names another method. An atom's number is its place in the cell, and a bonded neighbour is any atom within about 1.3 times the sum of the covalent radii, which at a saddle can be a mere contact. Energies count from the surface before the step, with any arriving gas far away. An imaginary wavenumber is from DFT's curvature along a direction that the optimiser's model gave, so its size is roughly a lower limit. Stiff vibrations are the harmonic ones above 1300 cm⁻¹, of the atoms around the reacting bonds alone. A slab's gap and edges are those of the whole thin slab at its k-points, surface states and underside included, so they aren't the material's own. Those points omit Γ, so they can overstate even the slab's gap, and serve only to compare states. Where a molecule has no bound empty level, its LUMO is a state of its box. The dipole is the whole cell's, and is positive where its positive end is on top. Bader's charges are left out where their basins were doubtful, and on a slab with covalent bonds between like atoms, where their signs can mislead. Hirshfeld's are on another scale, and are usually several times smaller. ", "in_order": [{"state": "the surface before the step", "is": "a minimum", "lengths_Å": {"Ge49–Ge52": 2.5}, "stiff_vibrations_per_cm": [1437, 1440, 2039, 3027, 3122, 3126], "bonded_neighbours_Å": {"Ge49": "C80 1.97, Ge42 2.45, Ge41 2.45, Ge52 2.50", "Ge52": "H75 1.54, Ge45 2.45, Ge44 2.45, Ge49 2.50"}, "hirshfeld_charges_e": {"Ge49": 0.12, "Ge52": 0.05}, "gap_eV": {"r²SCAN+rVV10": 1.39, "HSE06-D3(BJ)": 1.75}, "band_edges_from_the_vacuum_eV": {"r²SCAN+rVV10": {"highest_filled": -4.78, "lowest_empty": -3.39}, "HSE06-D3(BJ)": {"highest_filled": -4.97, "lowest_empty": -3.23}}, "dipole_e_Å": 0.08}, {"state": "the arriving gas", "is": "a molecule of HF", "lengths_Å": {"F84–H85": 0.92}, "stiff_vibrations_per_cm": [4055], "bonded_neighbours_Å": {"F84": "H85 0.92", "H85": "F84 0.92"}, "hirshfeld_charges_e": {"F84": -0.22, "H85": 0.22}, "homo_lumo_gap_eV": {"r²SCAN+rVV10": 9.72, "HSE06-D3(BJ)": 10.73}}, {"state": "the path's start", "is": "a minimum", "energy_eV": -0.21, "lengths_Å": {"Ge49–F84": 3.73, "Ge52–H85": 2.66, "F84–H85": 0.93, "Ge49–Ge52": 2.51}, "stiff_vibrations_per_cm": [1434, 1445, 1918, 3031, 3123, 3143, 3737], "bonded_neighbours_Å": {"Ge49": "C80 1.97, Ge41 2.45, Ge42 2.45, Ge52 2.51", "Ge52": "H75 1.57, Ge44 2.45, Ge45 2.45, Ge49 2.51", "F84": "H85 0.93", "H85": "F84 0.93"}, "hirshfeld_charges_e": {"Ge49": 0.12, "Ge52": 0.06, "F84": -0.18, "H85": 0.15}, "gap_eV": {"r²SCAN+rVV10": 1.39, "HSE06-D3(BJ)": 1.75}, "dipole_e_Å": -0.08}, {"state": "the saddle", "is": "a saddle", "energy_eV": 1.16, "lengths_Å": {"Ge49–F84": 2.32, "Ge52–H85": 2.02, "F84–H85": 1.01, "Ge49–Ge52": 3.5}, "angles_deg": {"H85–F84–Ge49": 86, "Ge52–Ge49–F84": 59, "F84–H85–Ge52": 170, "Ge49–Ge52–H85": 44}, "stiff_vibrations_per_cm": [1420, 1431, 1969, 2259, 3028, 3121, 3139], "bonded_neighbours_Å": {"Ge49": "C80 1.95, F84 2.32, Ge42 2.43, Ge41 2.45", "Ge52": "H75 1.56, Ge44 2.43, Ge45 2.44", "F84": "H85 1.01, Ge49 2.32", "H85": "F84 1.01"}, "hirshfeld_charges_e": {"Ge49": 0.25, "Ge52": -0.02, "F84": -0.16, "H85": 0.07}, "gap_eV": {"r²SCAN+rVV10": 1.19, "HSE06-D3(BJ)": 1.58}, "dipole_e_Å": -0.07}, {"state": "the path's end", "is": "a minimum", "energy_eV": -0.4, "lengths_Å": {"Ge49–F84": 1.78, "Ge52–H85": 1.52, "F84–H85": 2.4, "Ge49–Ge52": 4.37}, "stiff_vibrations_per_cm": [1431, 1434, 2040, 2142, 3030, 3129, 3133], "bonded_neighbours_Å": {"Ge49": "F84 1.78, C80 1.95, Ge41 2.43, Ge42 2.44", "Ge52": "H85 1.52, H75 1.55, Ge45 2.44, Ge44 2.44", "F84": "Ge49 1.78", "H85": "Ge52 1.52"}, "hirshfeld_charges_e": {"Ge49": 0.27, "Ge52": 0.11, "F84": -0.23, "H85": -0.05}, "gap_eV": {"r²SCAN+rVV10": 1.49, "HSE06-D3(BJ)": 1.85}, "dipole_e_Å": -0.01}]}, "structures": {"about": "Positions in Å of the reacting groups and the atoms that hold them, with the vacuum along +z. The minima and saddles are r²SCAN+rVV10's. The slab is periodic in its plane, so two bonded atoms may be printed a cell apart.", "the path's start": "Ge41 4.33 4.17 14.01; Ge42 7.16 6.98 14.04; Ge44 6.98 1.48 14.02; Ge45 9.83 4.33 14.03; Ge49 6.15 5.15 15.32; Ge52 7.93 3.37 15.25; H75 8.31 2.97 16.71; C80 5.59 5.63 17.14; F84 8.78 5.24 17.96; H85 8.64 4.39 17.60", "the saddle": "Ge41 4.31 4.11 14.00; Ge42 7.17 7.05 14.00; Ge44 7.04 1.50 14.05; Ge45 9.80 4.25 14.06; Ge49 5.69 5.63 15.32; Ge52 8.14 3.14 15.47; H75 9.00 2.25 16.42; C80 4.57 6.42 16.71; F84 7.12 5.45 17.14; H85 7.48 4.62 16.68", "the path's end": "Ge41 4.27 4.17 14.00; Ge42 7.12 7.06 14.01; Ge44 7.03 1.46 14.05; Ge45 9.85 4.29 14.05; Ge49 5.66 5.65 15.35; Ge52 8.75 2.56 15.37; H75 9.85 1.47 15.43; C80 4.69 6.42 16.85; F84 6.81 4.57 16.18; H85 8.41 2.89 16.82"}, "run_times": ["relaxations with the learned potential PET-MAD and D3(BJ) (83 atoms): 44 s on 8 vCPUs (Intel Xeon).", "search for the step's paths with the learned potential PET-MAD and D3(BJ) (85 atoms): 1,308 s on 16 vCPUs (AMD EPYC).", "starts for a second search with the learned potential PET-MAD and D3(BJ) (85 atoms): 281 s on 8 vCPUs (AMD EPYC).", "searches for saddles and their ends with a learned potential, and not DFT (85 atoms): 27 s on one shared H100.", "single points on a second search's paths with the learned potential PET-MAD and D3(BJ) (85 atoms): 34 s on 4 vCPUs (AMD EPYC).", "search for the lowest product with the learned potential PET-MAD and D3(BJ) (85 atoms): 112 s on 16 vCPUs (Intel Xeon).", "first guesses at the step's saddles with the learned potential PET-MAD and D3(BJ) (85 atoms): 235 s on 16 vCPUs (AMD EPYC).", "relaxations with a learned potential, and not DFT (85 atoms): 32 s on one shared H100.", "checks of the proposed structures with the learned potential PET-MAD and D3(BJ) (85 atoms): 15 s on 8 vCPUs (Intel Xeon).", "single points of a molecule or a capped cluster in HSE06-D3(BJ), ωB97M-V, r²SCAN+rVV10, in a triple-zeta basis, in PySCF (26 atoms): 338 s on 16 vCPUs (AMD EPYC).", "single points of a molecule or a capped cluster in HSE06-D3(BJ), ωB97M-V, r²SCAN+rVV10, in a triple-zeta basis, in PySCF (2 atoms): 10 s on 8 vCPUs (AMD EPYC).", "single points of a molecule or a capped cluster in HSE06-D3(BJ), ωB97M-V, r²SCAN+rVV10, in a triple-zeta basis, in PySCF, 3 runs (28 atoms): 235 to 456 s each on 32 vCPUs (AMD EPYC, Intel Xeon)."]}